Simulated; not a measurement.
{"formula": "Ag4Al3", "space_group": "P-1", "property": "electric field gradients and quadrupole couplings", "method": {"name": "r²SCAN", "program": "dft", "known_error": "In our tests on 74 crystals, 83 quadrupole couplings of various elements lay typically 10% from the measured ones, and within 25% four times in five, though small ones can be far off."}, "notes": ["The gradients are for atoms at rest. Vzz is the tensor's principal value of largest size. A coupling is the size of eQVzz/h, for the isotope's tabulated quadrupole moment Q (Stone, IAEA, INDC(NDS)-0833, 2021). A site's number counts its element's sites in the structure's order."], "caution": "Some of these results are doubtful; see the notes after them.", "values": {"sites": {"Ag1": {"Vzz_1e21_V_per_m2": -2.27, "asymmetry": 0.54}, "Ag2": {"Vzz_1e21_V_per_m2": -1.81, "asymmetry": 0.81}, "Al1": {"Vzz_1e21_V_per_m2": 0.91, "asymmetry": 0.52, "Vzz_axis": "at 83° to its shortest bond (to Ag)", "isotope": "27Al", "quadrupole_coupling_size_MHz": 3.23, "highest_NQR_line_MHz": 0.925}, "Al2": {"Vzz_1e21_V_per_m2": -0.63, "asymmetry": 0.75, "Vzz_axis": "towards a neighbouring Ag", "isotope": "27Al", "quadrupole_coupling_size_MHz": 2.24, "highest_NQR_line_MHz": 0.619}}}, "structure": {"cell": {"a": 4.836, "b": 4.976, "c": 5.028, "alpha": 102.09, "beta": 99.15, "gamma": 98.98}, "sites": [["Ag", "2i", 0.2792, 0.5574, 0.1505], ["Ag", "2i", 0.4134, 0.8599, 0.7139], ["Al", "1a", 0, 0, 0], ["Al", "2i", 0.1491, 0.2829, 0.5763]], "relaxed_in": "r²SCAN", "starting_structure": "a calculated one from the Alexandria database"}, "ground_state": {"method": "r²SCAN", "program": "dft", "energy_above_hull_meV_per_atom": 29, "magnetic_order": "none"}, "notes_on_the_results": {"notes": ["By Löwdin's projections, Al1's p orbital along the axis of Vzz holds 0.82 electrons, and the two across it 0.87 each on average; Al2's p orbital along the axis of Vzz holds 0.94 electrons, and the two across it 0.82 each on average. These counts move charge from anions to cations, so they compare only between sites with like neighbours, and to about 0.03 electron. In our tests an imbalance of under 0.2 electron followed the gradient poorly.", "At Ag1 and Ag2, a coarser mesh of k-points may change the gradient by up to a quarter, or by 0.04 × 10²¹ V/m² where it is small.", "Where the asymmetry is near 1, Vzz's sign and axis say little.", "The remaining notes are on the crystal's structure and ground state.", "Another structure of this formula, one from Alexandria in space group Immm, lies 17 meV per atom below the crystal."]}, "run_times": {"this_property": ["r²SCAN single point with electric field gradients, 2 runs (7 atoms): 19 s (1,755 k-points) and 46 s (3,876 k-points) on 16 vCPUs (AMD EPYC).", "r²SCAN single point (7 atoms, 840 k-points): 24 s on 16 vCPUs (Intel Xeon).", "Together these used 24 vCPU-minutes."]}}